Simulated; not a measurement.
{"formula": "LaYCo", "space_group": "Cm", "property": "Bader charges", "method": {"name": "r²SCAN, with Bader's analysis of the density", "program": "our DFT code", "known_error": "In our tests on over 100 crystals, our DFT code's and VASP's mean charges of an element differed by 0.01 e in the median, and by about 0.3 e at most, in perchlorates, where our DFT code's match a calculation with all the electrons."}, "notes": ["Sites are numbered by element in the order of the structure's list, and are given only where an element's atoms differ by 0.05 e or more.", "A Bader charge is not an oxidation state: in a salt it's usually smaller, and in an alloy it also counts how the atoms share the space.", "Our own script averages the atoms' charges, and gives any maximum of the density on a bond between two like atoms of a non-metal or metalloid to those atoms.", "Electrons between the atoms, as in an electride, count as an atom's unless the density has a maximum there.", "The remaining notes are on the crystal's structure and ground state.", "r²SCAN puts the magnetic metals Cr, Fe and Co too low in energy beside many of their compounds, so one that has been made can seem unstable, most of all where that element is among its competing phases.", "r²SCAN can give a metal moments that are too large, or that the real one lacks, and can choose the wrong order."], "values": {"mean_charges_e": {"La": 0.7, "Y": 1.01, "Co": -1.71}, "charges_of_unlike_sites_e": {"La1": 0.81, "La2": 0.6, "Y1": 1.09, "Y2": 0.92, "Co1": -1.75, "Co2": -1.67}, "mean_basin_volumes_Å3": {"La": 29.6, "Y": 24.3, "Co": 26.5}}, "structure": {"cell": {"a": 13.181, "b": 3.605, "c": 8.349, "beta": 125.81}, "sites": [["La", "2a", 0, 0, 0], ["La", "2a", 0.4206, 0, 0.341], ["Y", "2a", 0.1717, 0, 0.8084], ["Y", "2a", 0.7565, 0, 0.484], ["Co", "2a", 0.4672, 0, 0.6955], ["Co", "2a", 0.7034, 0, 0.1016]], "relaxed_in": "r²SCAN", "starting_structure": "a calculated one from the Alexandria database"}, "ground_state": {"method": "r²SCAN", "program": "our DFT code", "energy_above_hull_meV_per_atom": 78, "magnetic_order": "antiferromagnetic"}, "notes_on_the_results": {"notes": ["The remaining notes are on the crystal's structure and ground state.", "Another structure of this formula, one from Alexandria in space group Immm, lies 7 meV per atom below the crystal."]}, "run_times": {"this_property": ["Our DFT code, r²SCAN single point with Bader charges (12 atoms, 324 k-points, spin-polarised): 3.2 min on 16 vCPUs (AMD EPYC)."]}}